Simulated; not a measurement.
{"formula": "Ra2Cu2CmNbO8", "space_group": "P4/mmm", "property": "relaxed structure and formation energy", "method": {"name": "r²SCAN", "program": "dft", "known_error": "On compounds of Pa to Cm in our tests, with or without rVV10, it missed over 50 measured formation enthalpies by 0.07 to 0.08 eV per atom and 147 volumes by 2.2% on average."}, "notes": ["DFT took every step of the relaxation. No distortion of lower symmetry was looked for, except any that an order of spins or orbitals brings, so the crystal may be unstable against one.", "The values with spin–orbit coupling rest on a further run, with no atom moved and the spins started along c. All the others leave it out. With Pa to Cm we haven't tested the coupling's effect on the formation energy against measurement, and it can differ much between functionals and between programs.", "The hull is built from a list of measured and predicted phases of these elements, in the same method. Most of those were relaxed by a learned potential and then loosely by DFT, which in a few left the potential's cell as it was.", "In our tests the cohesive energies of 22 transition metals missed by 0.4 eV per atom on average, and a compound carries its elements' errors in proportion.", "In our tests the cohesive energies of Th to Cm missed by up to 1 eV per atom.", "The density takes Cm's mass number as 247.", "A label such as O1 counts that element's sites, in the structure's order.", "Our list of phases has no other structure of this formula, so none was compared.", "Nearly all the compounds of Cm and Ra from which the hull is built are copies of like elements' compounds, so a missing competing phase is likelier than usual.", "r²SCAN binds monovalent Cu in oxides too weakly against divalent Cu and the metal, by about 0.1 eV for each Cu atom in our test against measurement. So it makes Cu₂O unstable against CuO and Cu, though the real one is stable.", "Radium and curium have no stable isotopes, so this crystal is radioactive.", "Its gap is called direct or indirect in the zone of the magnetic cell, which is twice as large as the crystal's primitive cell and folds its bands.", "With spin–orbit coupling a gap in r²SCAN is usually too narrow, so it needn't be nearer the real one than the gap without.", "r²SCAN can choose the wrong magnetic order, or give one to a crystal that really has none."], "caution": "Some of these results are doubtful; see the notes after them.", "values": {"formation_energy_eV_per_atom": -2.499, "energy_above_hull_meV_per_atom": 18, "cohesive_energy_eV_per_atom": 5.62, "band_gap_eV": 0.16, "gap_is_direct": false, "least_direct_gap_eV": 0.41, "density_g_per_cm3": 8.94, "volume_Å3_per_atom": 13.9, "magnetic_order": "antiferromagnetic", "kind_of_order_is_decided_in_this_method": true, "net_moment_μB_per_formula_unit": 0.0, "formation_energy_with_spin_orbit_eV_per_atom": -2.493, "band_gap_with_spin_orbit_eV": 0.0, "dimensions_of_bonding": 3, "is_polar": false, "nearest_neighbours_Å": {"Nb–O": 1.97, "Cu–O": 1.99, "Cm–O": 2.49, "Ra–O": 2.85}, "neighbours": {"Ra": "12 O (4 at 2.85, 4 at 3.01 and 4 at 3.12 Å) [RaO₁₂ cuboctahedron]", "Cu": "5 O (4 at 1.99 and 1 at 2.55 Å) [CuO₅ square pyramid]", "Cm": "8 O at 2.49 Å [CmO₈ cube]", "Nb": "6 O (2 at 1.97 and 4 at 1.99 Å) [NbO₆ octahedron]", "O1": "2 Nb at 1.99 Å (180° apart) and 4 Ra at 3.12 Å", "O2": "1 Nb at 1.97 Å, 1 Cu at 2.55 Å and 4 Ra at 2.85 Å", "O3": "2 Cu at 1.99 Å (172° apart), 2 Cm at 2.49 Å and 2 Ra at 3.01 Å"}, "shortest_distances_of_other_pairs_Å": {"Cu–Cm": 3.25, "Cu–Cu": 3.27, "Ra–Cu": 3.52, "Ra–Nb": 3.7, "Ra–Cm": 3.75, "Ra–Ra": 3.98, "Cm–Cm": 3.98, "Nb–Nb": 3.98}, "lowest_mixture_of_other_formulas": [{"formula": "Ra2CmNbO6", "space_group": "Fm-3m", "share_of_atoms": 0.714, "formation_energy_eV_per_atom": -3.215, "structure_is_by_analogy": true}, {"formula": "CuO", "space_group": "C2/c", "share_of_atoms": 0.286, "formation_energy_eV_per_atom": -0.771, "structure_is_from": "the Materials Project"}], "energy_above_that_mixture_meV_per_atom": 18}, "structure": {"cell": {"a": 3.978, "c": 12.296}, "sites": [["Ra", "2g", 0, 0, 0.3049], ["Cu", "2h", 0.5, 0.5, 0.1331], ["Cm", "1a", 0, 0, 0], ["Nb", "1d", 0.5, 0.5, 0.5], ["O", "2e", 0, 0.5, 0.5], ["O", "2h", 0.5, 0.5, 0.3401], ["O", "4i", 0, 0.5, 0.1212]], "relaxed_in": "r²SCAN", "before_relaxation": {"source": "a guess, made by putting other elements into another crystal's structure, with its cell estimated from like compounds, by learned potentials and a fit to DFT's volumes", "space_group": "P4/mmm", "cell": {"a": 4.002, "c": 12.344}, "sites": [["Ra", "2g", 0, 0, 0.3041], ["Cu", "2h", 0.5, 0.5, 0.1391], ["Cm", "1a", 0, 0, 0], ["Nb", "1d", 0.5, 0.5, 0.5], ["O", "2e", 0, 0.5, 0.5], ["O", "2h", 0.5, 0.5, 0.3361], ["O", "4i", 0, 0.5, 0.1246]]}}, "notes_on_the_results": {"notes": ["Through its 12 O, Ra shares faces with 5 Ra, 4 Cu, 1 Cm and 4 Nb, and corners with 8 Ra and 4 Cm. Through its 5 O, Cu shares faces with 4 Ra, edges with 4 Cm, and corners with 4 Cu (Cu–O–Cu 172°) and 1 Nb. Through its 8 O, Cm shares faces with 2 Ra, edges with 8 Cu and 4 Cm, and corners with 8 Ra. Through its 6 O, Nb shares faces with 8 Ra, and corners with 2 Cu and 4 Nb (Nb–O–Nb 180°).", "The formation energy is relative to bcc Ra, fcc Cu, antiferromagnetic distorted double hcp Cm, bcc Nb and O₂ molecules.", "The relaxed crystal is itself among the listed phases, one built by analogy with a form of Ba₂NdCu₂NbO₈.", "With spin–orbit coupling it has no gap, as the valence and conduction bands overlap by at least 0.02 eV.", "Without a U, the gap in r²SCAN of a compound with moments on an open d shell can be several times too narrow."]}, "run_times": {"relaxation_and_ground_state": ["r²SCAN single point, 10 runs (14 atoms, spin-polarised): from 37 s to 91 s (both of those: 100 k-points, light settings) on 4 vCPUs (Intel Xeon), summing to 10 min.", "r²SCAN single point, 10 runs (spin-polarised): from 42 s to 1.8 min (both of those: 28 atoms, 72 k-points, light settings) on 16 vCPUs, summing to 12 min.", "r²SCAN relaxation, 2 runs (spin-polarised): 2.5 min (14 atoms, 243 k-points, 10 steps) and 5.8 min (28 atoms, 100 k-points, 6 steps) on 16 vCPUs (Intel Xeon).", "r²SCAN single point with band energies, 3 runs (28 atoms, spin-polarised): from 60 s (32 k-points, bands at 9 k-points) to 3.0 min (100 k-points, bands at 59 k-points) on 16 vCPUs (Intel Xeon), summing to 5.4 min.", "r²SCAN+SOC single point with band energies (28 atoms, 32 k-points, bands at 9 k-points): 6.1 min on 16 vCPUs (Intel Xeon).", "Together these used 9.2 vCPU-hours."]}}